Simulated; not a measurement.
{"formula": "CuSbTe", "space_group": "C2/m", "property": "one free layer's structure and bands, and the energy to peel it off the crystal", "method": {"name": "r²SCAN+rVV10", "program": "dft", "known_error": "In our tests its exfoliation energies lay within the wide scatter of measurements for three crystals and 35% under the one measurement for a fourth, and of gapless layers only graphene has been compared, whose work function it put 0.3 eV too low."}, "notes": ["The layer's values leave out spin–orbit coupling.", "The shortest contact between the crystal's layers is Te–Te.", "The layer was relaxed with about 14 Å of vacuum between its images, keeping its symmetry, and wasn't tested for distortions or unstable vibrations. Its cell is converged to about 0.3% by its stress, with any steps made between relaxations in fixed cells.", "The space group and the ground state are the bulk crystal's, as are the sizes of the errors in the later notes, though their warnings about the method hold for the layer too.", "The remaining notes are on the crystal's structure and ground state.", "r²SCAN+rVV10 puts Cu's and Ag's filled d levels too high, so such a compound's gap is typically 0.6 to 1.1 eV too narrow, and can close."], "caution": "Some of these results are doubtful; see the notes after them.", "values": {"exfoliation_energy_meV_per_Å2": 21.3, "exfoliation_energy_meV_per_atom": 105, "layer_band_gap_eV": 0.0, "layer_band_overlap_eV": 0.17, "layer_work_function_eV": 3.97, "layer_magnetic_order": "none", "layer_thickness_between_outermost_nuclei_Å": 3.56, "layer_strain_when_freed_percent": {"least": -0.2, "greatest": 0.2}, "layer_spacing_in_the_crystal_Å": 5.65, "shortest_contact_between_layers_Å": 3.89}, "structure": {"free_layer": {"layer_group_in_its_standard_setting": "p2_1/m11", "cell": {"a": 4.242, "b": 6.986, "gamma": 90.0}, "columns": ["element", "x", "y", "height_Å"], "atoms": [["Cu", 0.25, 0.4998, -0.697], ["Cu", 0.75, 0.5002, 0.697], ["Sb", 0.25, 0.8823, -0.521], ["Sb", 0.75, 0.1177, 0.521], ["Te", 0.75, 0.3568, -1.779], ["Te", 0.25, 0.6432, 1.779]], "relaxed_in": "r²SCAN+rVV10"}, "bulk_crystal": {"cell": {"a": 11.599, "b": 4.25, "c": 6.975, "beta": 103.2}, "sites": [["Cu", "4i", 0.1875, 0, 0.4771], ["Sb", "4i", 0.2027, 0, 0.8648], ["Te", "4i", 0.4083, 0, 0.7013]], "relaxed_in": "r²SCAN+rVV10", "starting_structure": "a calculated one from the Alexandria database"}}, "ground_state": {"method": "r²SCAN+rVV10", "program": "dft", "energy_above_hull_meV_per_atom": 100, "magnetic_order": "none"}, "notes_on_the_results": {"notes": ["The layer's bands overlap only slightly, and the method makes gaps too narrow, so the real layer may have one.", "The remaining notes are on the crystal's structure and ground state.", "The crystal's relaxation moved far from the starting structure.", "The crystal's relaxation began in space group P-1 with 6 atoms in the primitive cell, and ended within 0.03 Å of the higher symmetry of space group C2/m.", "Another structure of this formula, one built by analogy with a form of CuAsTe, in space group Pnma, lies 79 meV per atom below the crystal."]}, "run_times": {"this_property": ["r²SCAN+rVV10 single point, 3 runs (6 atoms): from 24 s (104 k-points, cell with vacuum) to 80 s (1,248 k-points) on 4 vCPUs (Intel Xeon), summing to 3.0 min.", "r²SCAN+rVV10 single point (6 atoms, 104 k-points, spin-polarised, cell with vacuum): 3 s on one H100 GPU.", "r²SCAN+rVV10 single point, 5 runs (6 atoms, 1,248 k-points): 18 to 28 s each on 16 vCPUs, summing to 1.8 min.", "r²SCAN+rVV10 relaxation in a fixed cell, 4 runs (6 atoms, 104 k-points, cell with vacuum): from 8 s (5 steps) to 13 s (4 steps) on 16 vCPUs, summing to 43 s.", "r²SCAN+rVV10 single point (6 atoms, 104 k-points, cell with vacuum): 20 s on 4 vCPUs (AMD EPYC).", "r²SCAN+rVV10 single point with band energies, 3 runs (6 atoms, 104 k-points, cell with vacuum): from 10 s (bands at 20 k-points) to 14 s (bands at 118 k-points) on 16 vCPUs (AMD EPYC), summing to 34 s.", "Together these used 63 vCPU-minutes and 3 s of an H100."]}}